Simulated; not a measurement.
{"material": "amorphous Ta₀.₈Mg₀.₂O₂.₂ on Si", "family": "amorphous insulators on silicon, germanium and other cubic channels", "design": {"channel": "Si", "host": "Ta", "guest": "Mg", "share": 0.2, "nitrogen": 0}, "what": "band alignment of amorphous Ta₀.₈Mg₀.₂O₂.₂ and Si(001), as the mean of 10 stacks", "method": "A stack is periodic, with two abrupt interfaces on Si(001), and has no native oxide, interlayer, hydrogen or fixed charge. The insulator has just enough extra anions to take the electrons of the faces' cut bonds. The insulator was melted and quenched between the faces by the learned potential PET-MAD, with every mass set to 25 u, under restraints that keep the channel whole, its back bonds free of anions, the anions apart and the film unpolarised. Then r²SCAN relaxed it for up to about eight steps at one k-point, with the channel's inner planes held, and lined up the two sides by the potentials at their atoms. The insulator's edges are medians over 6 cells of the glass alone, which PET-MAD quenched and r²SCAN relaxed. They are from PBE0 with 1/ε∞ of exact exchange, in one snapshot of PET-MAD's zero-point and 300 K vibrations. The channel's edges are HSE06's at r²SCAN's lattice, with the valence edge raised as spin–orbit coupling raises r²SCAN's. The code is our DFT code, but for the channel's lattice and spin–orbit shift and the glass's ε∞, which are VASP's. The optical permittivity is from r²SCAN in VASP.", "check_against_measurements": {"summary": "This method failed its check, against internal photoemission from one group on 12 channels and photoemission from seven groups on silicon. Between channels, a change in the insulator's conduction edge over the channel's valence edge was 0.68 eV off (root mean square), where 0.5 was allowed and predicting no change gives 0.70. A change of insulator was 0.69 eV off for electrons, against 0.64, and 0.87 for holes, against 0.92. Without silica, both were about twice as far off as predicting no change. Against internal photoemission, the conduction edges of insulators other than silica lay 0.5 eV too low on silicon, on average, and 0.5 eV too high on germanium. Barriers for holes were 0.7 eV too high on average, and Al₂O₃'s and HfO₂'s on silicon 0.9 to 2.3 eV too high. Nine of the alloy channels weren't compared, SiGe among them. The channel's gap, which the barrier for electrons subtracts, is unchecked, as are the density, the permittivity and the bonds.", "properties": {}}, "caveats": ["The potential feels no long-range field, and it sets where the ions near the interface end up, and so the interface's dipole. Melting eight pairs again in r²SCAN moved their mean barriers by up to 0.7 eV, and the standard errors leave that out.", "A stack has a gap if r²SCAN gives it over 0.3 eV at its one k-point. The others are averaged in, and the mean is unsound if they are the majority.", "By our own rule, a cell is partly crystallised if its cations' strongest Bragg peak is over half a perfect crystal's. Glassy ones have 0.15 to 0.4 of it, and some lie between.", "The hybrid's gaps of these glasses can miss those of real films by about 2 eV either way. Silica's is 9.9 eV against a measured 8.9 (Afanas'ev and Stesmans, 2000)."], "against_photoemission": "This very pair wasn't compared. In the check's Ta₂O₅ on Si, the barrier for holes is 0.53 eV above one group's measured value. This design may miss by another amount.", "percent_of_stacks_with_a_gap": 90.0, "channel_gap_ev": 1.117, "values": {"electron_barrier_ev": 0.893, "hole_barrier_ev": 3.902, "insulator_gap_ev": 5.911, "density_g_cm3": 6.544, "optical_permittivity": 3.766}, "standard_errors_of_sampling": {"electron_barrier_ev": 0.135, "hole_barrier_ev": 0.153, "insulator_gap_ev": 0.104, "density_g_cm3": 0.15, "optical_permittivity": 0.08}, "standard_deviation_between_stacks_ev": 0.38, "with_the_glass_edges_from": {"r2scan": {"electron_barrier_ev": 0.085, "hole_barrier_ev": 2.862}, "hse06": {"electron_barrier_ev": 0.474, "hole_barrier_ev": 3.554}, "dielectric_dependent_pbe0_at_rest": {"electron_barrier_ev": 0.879, "hole_barrier_ev": 4.086}}, "partly_crystallised_but_counted_with_the_rest": {"stacks": "0 of 10", "cells_of_the_glass": "0 of 6"}, "definitions": "The barrier for holes is the channel's valence edge less the insulator's, and that for electrons is the insulator's conduction edge less the channel's. By our own rule, the glass's valence edge passes over one filled level for every 20 anions, which in oxides usually puts it 0.2 to 0.7 eV under the highest, and with nitrogen can put it further. Its conduction edge passes over up to as many empty levels that are spread over fewer than ten atoms.", "run_times": ["r²SCAN and HSE06 on the channel's crystal in our DFT code (8 atoms): 26 s on 16 vCPUs (Intel Xeon).", "melt, quench and vibrations of the glass with PET-MAD, 6 runs (96 atoms): 1,979 to 2,067 s each on 4 vCPUs (AMD EPYC).", "r²SCAN relaxation of the glass in our DFT code, 6 runs (96 atoms): 147 to 316 s each on 16 vCPUs (AMD EPYC).", "levels of the glass in our DFT code, once with HSE06 and twice with dielectric-dependent PBE0, 6 runs (96 atoms): 260 to 437 s each on 16 vCPUs (AMD EPYC, Intel Xeon).", "melt and quench of the insulator on the channel with PET-MAD, 10 runs (216 atoms): 671 to 1,313 s each on 16 vCPUs (AMD EPYC).", "r²SCAN relaxation of the stack in our DFT code, 10 runs (216 atoms): 101 to 351 s each on 16 vCPUs (AMD EPYC, Intel Xeon)."]}